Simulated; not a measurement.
{"formula": "Y2Ru2Ga", "space_group": "Immm", "property": "relaxed structure and formation energy", "method": {"name": "r²SCAN", "program": "dft", "known_error": "On alloys and other crystals with few anions or none in our tests, it missed measured formation enthalpies by 0.05 eV per atom and volumes by 1.5% on average. Its competing phases and elements may have used one too. Put on one zero, their energies agreed within 0.13 meV per atom in nine of ten, but about one magnetic run in fifty ended in another state."}, "notes": ["The hull is built from a list of measured and predicted phases of these elements, in the same method. Most of those were relaxed by a learned potential and then loosely by DFT, which in a few left the potential's cell as it was.", "In our tests the cohesive energies of 22 transition metals missed by 0.4 eV per atom on average, and a compound carries its elements' errors in proportion.", "The states at the Fermi level are averaged over about 0.1 eV.", "Our list of phases has no other structure of this formula, so none was compared."], "structure": {"cell": {"a": 4.156, "b": 5.687, "c": 8.454}, "sites": [["Y", "4i", 0, 0, 0.2926], ["Ru", "4g", 0, 0.2783, 0], ["Ga", "2b", 0, 0.5, 0.5]], "relaxed_in": "r²SCAN", "before_relaxation": {"source": "a calculated one from the Open Quantum Materials Database", "space_group": "Immm", "cell": {"a": 4.138, "b": 5.752, "c": 8.49}, "sites": [["Y", "4i", 0, 0, 0.2932], ["Ru", "4g", 0, 0.2774, 0], ["Ga", "2b", 0, 0.5, 0.5]]}}, "values": {"formation_energy_eV_per_atom": -0.5, "energy_above_hull_meV_per_atom": 8, "cohesive_energy_eV_per_atom": 5.23, "band_gap_eV": 0.0, "states_at_fermi_level_per_eV_per_atom": 0.71, "unenhanced_sommerfeld_coefficient_mJ_per_K2_per_mol_of_atoms": 1.67, "density_g_per_cm3": 7.47, "volume_Å3_per_atom": 19.98, "magnetic_order": "none", "dimensions_of_bonding": 3, "is_polar": false, "nearest_neighbours_Å": {"Ru–Ru": 2.52, "Ru–Ga": 2.61, "Y–Ru": 2.94}, "neighbours": {"Y": "6 Ru (2 at 2.94 and 4 at 3.00 Å), 4 Ga (2 at 3.23 and 2 at 3.34 Å) and 5 Y (1 at 3.51 and 4 at 3.59 Å)", "Ru": "2 Ru at 2.52 and 3.17 Å, 2 Ga at 2.61 Å and 6 Y (2 at 2.94 and 4 at 3.00 Å)", "Ga": "4 Ru at 2.61 Å and 8 Y (4 at 3.23 and 4 at 3.34 Å) [distorted icosahedron]"}, "lowest_mixture_of_other_formulas": [{"formula": "Y3Ru2Ga2", "space_group": "Pbcm", "share_of_atoms": 0.7, "formation_energy_eV_per_atom": -0.591, "structure_is_from": "Alexandria"}, {"formula": "YRu2", "space_group": "P6_3/mmc", "share_of_atoms": 0.3, "formation_energy_eV_per_atom": -0.314, "structure_is_from": "the Materials Project"}], "energy_above_that_mixture_meV_per_atom": 8}, "notes_on_the_results": {"notes": ["DFT reaches this structure both by itself and after a learned potential has taken the relaxation's first steps. No distortion of lower symmetry was looked for, except any that an order of spins or orbitals brings, so the crystal may be unstable against one.", "The formation energy is relative to hcp Y (ferromagnetic in r²SCAN, unlike the real metal; the moments lower it by about 40 meV per atom), hcp Ru and α-Ga.", "No lower state came from starting with parallel or opposed spins. The first, coarse run had moments, which died in the relaxation."]}, "run_times": {"relaxation_and_ground_state": ["The learned potential PET-MAD, first guess at the structure, which DFT may not use (5 atoms): 12 s on 4 vCPUs (AMD EPYC).", "r²SCAN single point, 9 runs: from 6 s (5 atoms, 120 k-points, spin-polarised) to 16 s (10 atoms, 180 k-points, spin-polarised, light settings) on 4 vCPUs, summing to 92 s.", "r²SCAN single point, 2 runs (spin-polarised, light settings): 4 s (5 atoms, 360 k-points) and 11 s (10 atoms, 180 k-points) on 16 vCPUs (AMD EPYC).", "r²SCAN single point (5 atoms, 864 k-points): 3 s on one H100 GPU.", "r²SCAN relaxation, 3 runs (5 atoms): from 12 s (160 k-points, 4 steps) to 53 s (432 k-points, spin-polarised, 8 steps) on 4 vCPUs (Intel Xeon), summing to 1.7 min.", "r²SCAN single point with band energies (5 atoms, 576 k-points, bands at 331 k-points): 24 s on 4 vCPUs (AMD EPYC).", "Together these used 19 vCPU-minutes and 3 s of an H100."]}}